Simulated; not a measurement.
{"formula": "TbPd2Si2", "space_group": "I4/mmm", "property": "surface energy and work function", "of": {"face": "(0 0 1)", "terminations": ["half a plane of Si, with Tb at 1.16 Å beneath it as cut", "half a plane of Si, with 2 Pd at 1.31 Å beneath it as cut"]}, "method": {"name": "r²SCAN on a slab", "program": "our DFT code", "known_error": "In our r²SCAN tests, work functions were 0.2 eV too low on average and up to 0.7 (37 faces of 16 crystals), and five elements' mean surface energies within 21% of measurement; compounds' are untested."}, "notes": ["The surface stress is rough: in our test on one face of a metal, it went from 0.8 to 1.9 N/m with the mesh and the thickness.", "The cut leaves half of one plane on each side, and a face that ends in a whole plane can have very different values.", "The cut breaks 23.3 Tb–Pd (3.23 Å), 11.7 Pd–Si (2.45 Å), 11.7 Tb–Si (3.15 Å) and 2.9 Si–Si (2.32 Å) bonds per nm², for the two new faces together.", "The slab's two sides differ, so its energy and stress are their means, and any pair of numbers is in the order of the terminations.", "The slab is bare and stoichiometric. A learned potential (PET-OMat) chose its cut and starting positions, from which r²SCAN relaxed it, with its middle held. A reconstruction may have been missed, and no other thickness was tried.", "The remaining notes are on the crystal's structure and ground state.", "Tb is calculated as trivalent, with its 4f electrons held in the core, so their moment and levels are left out. Its PAW file is pslibrary's, regenerated with an added f projector that was set by agreement with VASP."], "structure": {"cell": {"a": 4.141, "c": 9.904}, "sites": [["Tb", "2a", 0, 0, 0], ["Pd", "4d", 0, 0.5, 0.25], ["Si", "4e", 0, 0, 0.3827]], "relaxed_in": "r²SCAN", "starting_structure": "a measured one from the Crystallography Open Database", "slab": {"atoms": 30, "thickness_A": 14.9, "surface_cell": {"a": 5.86, "b": 5.86, "gamma": 90.0}}}, "values": {"mean_surface_energy_J_per_m2": 1.64, "work_function_eV": [4.27, 4.75], "mean_tensile_surface_stress_averaged_over_directions_N_per_m": 1.3, "outer_atoms_move_out_from_slab_middle_A": [{"Si": -0.13}, {"Si": -0.32}]}, "ground_state": {"method": "r²SCAN", "program": "our DFT code", "energy_above_hull_meV_per_atom": 0, "magnetic_order_without_4f_moments": "none"}, "notes_on_the_results": {"notes": ["Another cut of this face gives 1.79 J/m², as the mean of its two sides.", "Another cut of this face gives 1.85 J/m²."]}, "run_times": {"this_property": ["The learned potential PET-OMat, first guess at the structure, which DFT may not use (5 atoms): 8 s on 4 vCPUs (Intel Xeon).", "The learned potential PET-OMat, screening and relaxations of candidate slabs, 4 runs (at most 112 atoms): from 30 s (1 face) to 2.4 min (12 faces) on 16 vCPUs (AMD EPYC), summing to 4.4 min.", "Our DFT code, r²SCAN relaxation in a fixed cell, 6 runs (cell with vacuum): from 17 s (15 atoms, 81 k-points, 5 steps) to 56 s (30 atoms, 45 k-points, 6 steps) on 16 vCPUs (AMD EPYC), summing to 4.5 min.", "Our DFT code, r²SCAN single point, 8 runs: from 20 s (10 atoms, 1,400 k-points) to 91 s (30 atoms, 98 k-points, cell with vacuum) on 16 vCPUs (AMD EPYC), summing to 7.1 min.", "Our DFT code, r²SCAN single point, 4 runs: from 16 s (5 atoms, 14×14×14 k-mesh) to 61 s (5 atoms, 2,548 k-points) on 4 vCPUs (AMD EPYC), summing to 2.7 min.", "Together these used 4.5 vCPU-hours.", "These runs were for 6 cuts of its faces together."]}}